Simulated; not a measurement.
{"formula": "LaRh2ZnSi", "space_group": "P4/nmm", "property": "relaxed structure and formation energy", "method": {"name": "r²SCAN", "program": "dft", "known_error": "On alloys and other crystals with few anions or none in our tests, it missed measured formation enthalpies by 0.05 eV per atom and volumes by 1.5% on average. Its competing phases and elements may have used any of our builds. Put on one zero, their energies agreed within 0.13 meV per atom in nine of ten, but about one magnetic run in fifty ended in another state."}, "notes": ["A learned potential took the relaxation's first steps, and DFT finished it. No distortion of lower symmetry was looked for, except any that an order of spins or orbitals brings, so the crystal may be unstable against one.", "The hull is built from a list of measured and predicted phases of these elements, in the same method. Most of those were relaxed by a learned potential and then loosely by DFT, which in a few left the potential's cell as it was.", "In our tests the cohesive energies of 22 transition metals missed by 0.4 eV per atom on average, and a compound carries its elements' errors in proportion.", "The states at the Fermi level are averaged over about 0.1 eV.", "A label such as Rh1 counts that element's sites, in the structure's order.", "The formation energy is relative to double hcp La, fcc Rh, hcp Zn and diamond Si.", "Our list of phases has no other structure of this formula, so none was compared."], "structure": {"origin_choice": 2, "cell": {"a": 4.115, "c": 10.559}, "sites": [["La", "2c", 0.25, 0.25, 0.2534], ["Rh", "2a", 0.75, 0.25, 0], ["Rh", "2c", 0.25, 0.25, 0.6528], ["Zn", "2b", 0.75, 0.25, 0.5], ["Si", "2c", 0.25, 0.25, 0.8826]], "relaxed_in": "r²SCAN", "before_relaxation": {"source": "a guess, made by putting other elements into another crystal's structure, and relaxing or resizing it with learned potentials", "space_group": "P4/nmm", "origin_choice": 2, "cell": {"a": 4.099, "c": 10.585}, "sites": [["La", "2c", 0.25, 0.25, 0.2565], ["Rh", "2a", 0.75, 0.25, 0], ["Rh", "2c", 0.25, 0.25, 0.6584], ["Zn", "2b", 0.75, 0.25, 0.5], ["Si", "2c", 0.25, 0.25, 0.8837]]}}, "values": {"formation_energy_eV_per_atom": -0.951, "energy_above_hull_meV_per_atom": 0, "cohesive_energy_eV_per_atom": 5.14, "band_gap_eV": 0.0, "states_at_fermi_level_per_eV_per_atom": 0.34, "unenhanced_sommerfeld_coefficient_mJ_per_K2_per_mol_of_atoms": 0.81, "density_g_per_cm3": 8.14, "volume_Å3_per_atom": 17.88, "magnetic_order": "none", "dimensions_of_bonding": 3, "is_polar": false, "nearest_neighbours_Å": {"Rh–Si": 2.4, "Rh–Zn": 2.61, "La–Rh": 3.07}, "neighbours": {"La": "8 Rh (4 at 3.07 and 4 at 3.38 Å), 4 Si at 3.24 Å and 4 Zn at 3.32 Å", "Rh1": "4 Si at 2.40 Å, 4 Rh at 2.91 Å and 4 La at 3.38 Å", "Rh2": "1 Si at 2.43 Å, 4 Zn at 2.61 Å and 4 La at 3.07 Å", "Zn": "4 Rh at 2.61 Å, 4 Zn at 2.91 Å and 4 La at 3.32 Å [distorted cuboctahedron]", "Si": "5 Rh (4 at 2.40 and 1 at 2.43 Å) and 4 La at 3.24 Å"}, "shortest_distances_of_other_pairs_Å": {"Si–Si": 3.82}, "lowest_mixture_of_other_formulas": [{"formula": "LaRh2Zn3", "space_group": "P6/mmm", "share_of_atoms": 0.4, "formation_energy_eV_per_atom": -0.65, "structure_is_from": "our own calculations"}, {"formula": "LaRh2Si2", "space_group": "I4/mmm", "share_of_atoms": 0.333, "formation_energy_eV_per_atom": -1.129, "structure_is_from": "the Materials Project"}, {"formula": "LaRh2Si", "space_group": "Cmcm", "share_of_atoms": 0.267, "formation_energy_eV_per_atom": -1.071, "structure_is_by_analogy": true}], "energy_above_that_mixture_meV_per_atom": -29}, "notes_on_the_results": {"notes": ["The relaxed crystal is itself among the listed phases, one built by analogy with a form of LaRh₂GaSi.", "No lower state came from starting with parallel or opposed spins."]}, "run_times": {"relaxation_and_ground_state": ["The learned potential PET-MAD, first guess at the structure, which DFT may not use (10 atoms): 14 s on 4 vCPUs (Intel Xeon).", "r²SCAN single point, 8 runs (10 atoms): from 9 s (196 k-points, light settings) to 23 s (196 k-points, spin-polarised, light settings) on 4 vCPUs (AMD EPYC), summing to 1.9 min.", "r²SCAN single point, 4 runs (20 atoms, spin-polarised, light settings): from 13 s (98 k-points) to 20 s (108 k-points) on 16 vCPUs (AMD EPYC), summing to 61 s.", "r²SCAN relaxation (10 atoms, 256 k-points, 6 steps): 11 s on 16 vCPUs (AMD EPYC).", "r²SCAN single point with band energies (10 atoms, 256 k-points, bands at 126 k-points): 8 s on 16 vCPUs (AMD EPYC).", "Together these used 30 vCPU-minutes."]}}